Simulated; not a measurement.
{"formula": "Ca3As2P", "space_group": "P-62m", "property": "refractive index and optical absorption", "method": {"name": "r²SCAN+rVV10 by independent particles, moved to HSE06's gap, without excitons, local fields, phonons or spin–orbit coupling", "program": "dft", "known_error": "In our tests on 54 crystals with direct gaps over 1.2 eV, it missed the refractive index measured below the gap by 3% on average, while Abbe numbers were about a quarter too high, and absorption near the edge was often only half the measured."}, "notes": ["Local fields, which are strong in a molecule or a molecular ion, would lower the index most along its bonds, and can halve the birefringence."], "caution": "Some of these results are doubtful; see the notes after them.", "values": {"refractive_index_at_long_wavelengths": 2.89, "electronic_permittivity": 8.57, "refractive_index_at_589_nm": 3.56, "refractive_index_at_589_nm_by_polarisation": {"across c": 2.86, "along c": 4.94}, "birefringence_at_long_wavelengths": 1.006, "birefringence_at_589_nm": 2.076, "abbe_number": null, "onset_of_direct_absorption_at_1_per_μm_eV": 1.86, "onset_above_band_gap_eV": 1.39, "onset_of_direct_absorption_at_10_per_μm_eV": 2.33, "direct_absorption_at_589_nm_per_μm": 4.0, "efficiency_of_an_ideal_solar_cell_0.5_μm_thick_by_direct_absorption_percent": 3.1}, "structure": {"cell": {"a": 7.751, "c": 5.824}, "sites": [["Ca", "3f", 0.3063, 0, 0], ["Ca", "3g", 0.6519, 0, 0.5], ["As", "4h", "1/3", "2/3", 0.2181], ["P", "2e", 0, 0, 0.3051]], "relaxed_in": "r²SCAN+rVV10", "starting_structure": "a calculated one, made by putting other elements into a structure from the Materials Project or the Crystallography Open Database and relaxing it with the learned potential PET-OMat"}, "ground_state": {"method": "r²SCAN+rVV10", "program": "dft", "energy_above_hull_meV_per_atom": 0, "magnetic_order": "none"}, "notes_on_the_results": {"notes": ["Every transition is moved up by 0.33 eV, which makes the least direct gap 1.67 eV, as in HSE06. The band gap in HSE06 is 0.47 eV, and without phonons nothing is absorbed between the two.", "The transition across r²SCAN+rVV10's least direct gap, at A, is weak: its Kane energy 2|p|²/m is 0.11 eV, as a mean over polarisations (0.17 across c and 0.00 along c). That is summed over the 2 transitions within about 0.03 eV of the lowest. The first transition at that point whose mean Kane energy is 1 eV or more lies 0.60 eV higher.", "Some polarisation reaches 1 per μm at 1.83 eV, and at 2.07 eV all of them do, a spread of 0.23 eV. By axis, it is first reached at 2.07 eV across c and 1.83 eV along c.", "Up to 9 eV, the mean ε₂, smoothed, has peaks of 15 at 2.6 eV, 11 at 4.6 eV and 5.8 at 7.7 eV.", "Light of 589 nm lies above the direct gap, so the index there is the real part of a complex one, which we haven't tested and which can change fast with the wavelength. The mean index rises by 0.7268 from 656 to 486 nm, for an Abbe number of 3.5, which doesn't count, since the crystal absorbs at or near those wavelengths.", "The mean indices, the absorption, its onsets and the efficiency are from n and k averaged over the three principal polarisations, whose permittivities are the eigenvalues of the complex tensor. The electronic permittivity is the mean of those eigenvalues in the static limit, and so needn't be the mean index squared. At 589 nm the three polarisations have indices of 2.86, 2.86 and 4.94, and coefficients 4πk/λ of 1.2, 1.2 and 9.5 per μm. Where the polarisations differ much, a real film or powder can be far from their mean, depending on its grains' size and orientation.", "Sunlight (AM1.5G) offers 66.8 mA/cm² above the band gap of 0.47 eV, of which a film 500 nm thick on a mirror, with no reflection at its front, absorbs 18.6 by direct transitions. With only the radiative loss of a perfect absorber with that gap, a film's efficiency would be 3.1%. With so indirect a gap a real film also absorbs with a phonon's help, as silicon does, and could be far more efficient.", "Spin–orbit coupling, which is left out, narrows the band gap by 0.07 eV, and may move the onsets by as much.", "The onsets share the error of HSE06's gap. In our tests on 27 semiconductors to which it gave under 1 eV, HSE06 missed the measured gap by 0.2 eV on average.", "The remaining notes are on the crystal's structure and ground state.", "In r²SCAN+rVV10, a gap as narrow as this crystal's is often half the real one, or less."]}, "run_times": {"this_property": ["HSE06 single point with band energies (12 atoms, 80 k-points, bands at 5 k-points): 55 s on 16 vCPUs (AMD EPYC).", "r²SCAN+rVV10 single point with independent-particle optics, 2 runs (12 atoms, 150 k-points): 44 s (1 k-point for the optics, 49 empty bands) and 11 min (86 empty bands) on 4 vCPUs (AMD EPYC).", "Together these used 60 vCPU-minutes."]}}